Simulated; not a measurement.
{"formula": "YPS4", "space_group": "C2/m", "property": "electric field gradients and quadrupole couplings", "method": {"name": "r²SCAN+rVV10", "program": "dft", "known_error": "In our tests on 74 crystals, 83 quadrupole couplings of various elements lay typically 10% from the measured ones, and within 25% four times in five, though small ones can be far off."}, "notes": ["The gradients are for atoms at rest. Vzz is the tensor's principal value of largest size. A coupling is the size of eQVzz/h, for the isotope's tabulated quadrupole moment Q (Stone, IAEA, INDC(NDS)-0833, 2021). A site's number counts its element's sites in the structure's order.", "The remaining notes are on the crystal's structure and ground state.", "The gap in r²SCAN+rVV10 is typically 20 to 30% too narrow, by our tests."], "caution": "Some of these results are doubtful; see the notes after them.", "structure": {"cell": {"a": 11.349, "b": 8.407, "c": 6.253, "beta": 93.81}, "sites": [["Y", "4g", 0, 0.2449, 0], ["P", "4i", 0.1985, 0, 0.8123], ["S", "4i", 0.1537, 0, 0.1283], ["S", "4i", 0.3833, 0, 0.7935], ["S", "8j", 0.1357, 0.2001, 0.6688]], "relaxed_in": "r²SCAN+rVV10", "starting_structure": "a calculated one from the Open Quantum Materials Database"}, "values": {"sites": {"Y": {"Vzz_1e21_V_per_m2": -5.17, "asymmetry": 0.8}, "P": {"Vzz_1e21_V_per_m2": 2.66, "asymmetry": 0.8}, "S1": {"Vzz_1e21_V_per_m2": 16.9, "asymmetry": 0.03, "Vzz_axis": "towards a neighbouring P", "isotope": "33S", "quadrupole_coupling_size_MHz": 28.3, "highest_NQR_line_MHz": 14.2}, "S2": {"Vzz_1e21_V_per_m2": 17.2, "asymmetry": 0.08, "Vzz_axis": "along a (towards a neighbouring P)", "isotope": "33S", "quadrupole_coupling_size_MHz": 28.9, "highest_NQR_line_MHz": 14.5}, "S3": {"Vzz_1e21_V_per_m2": 18.3, "asymmetry": 0.09, "Vzz_axis": "towards a neighbouring P", "isotope": "33S", "quadrupole_coupling_size_MHz": 30.7, "highest_NQR_line_MHz": 15.4}}}, "ground_state": {"method": "r²SCAN+rVV10", "program": "dft", "energy_above_hull_meV_per_atom": 85, "magnetic_order": "none"}, "notes_on_the_results": {"notes": ["By Löwdin's projections, S1's p orbital along the axis of Vzz holds 1.20 electrons, and the two across it 1.67 each on average; S2's p orbital along the axis of Vzz holds 1.23 electrons, and the two across it 1.72 each on average; S3's p orbital along the axis of Vzz holds 1.18 electrons, and the two across it 1.70 each on average. These counts move charge from anions to cations, so they compare only between sites with like neighbours, and to about 0.03 electron. In our tests such counts followed large changes of a gradient, but not always those of about 10%.", "Where the asymmetry is near 1, Vzz's sign and axis say little.", "The remaining notes are on the crystal's structure and ground state.", "The crystal lies 85 meV per atom above another structure of this formula, a measured one (COD 1536859) in space group I4_1/acd."]}, "run_times": {"this_property": ["r²SCAN+rVV10 single point with electric field gradients (12 atoms, 144 k-points): 4 s on 16 vCPUs (AMD EPYC).", "r²SCAN+rVV10 single point (12 atoms, 144 k-points): 17 s on 16 vCPUs (Intel Xeon).", "Together these used 5.6 vCPU-minutes."]}}